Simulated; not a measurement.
{"formula": "HfTiZnIn", "space_group": "P4mm", "property": "plasma frequency and Fermi velocity", "method": {"name": "r²SCAN", "program": "The DFT code and BoltzTraP2 26.3.1", "known_error": "In our tests on 28 metals, its plasma frequencies missed the measured ones by 13% in the median and were mostly too high, most of all in the magnets Fe and FeSn, at 1.7 and 2.6 times the measured."}, "notes": ["BoltzTraP2 interpolated the bands from 654 irreducible k-points. The sums over the Fermi surface are at 300 K, without spin–orbit coupling. The plasma frequency is Drude's, unscreened. All electrons are taken to have one mean free path λ, which isn't calculated. Correlations that make electrons heavier are left out.", "These are the figures of the magnetic order that is given, and can change much with that order.", "The remaining notes are on the crystal's structure and ground state.", "r²SCAN can give a metal moments that are too large, or that the real one lacks, and can choose the wrong order."], "caution": "The crystal's structure or ground state is in some doubt; see the notes after the results.", "values": {"plasma_frequency_eV": 3.77, "rms_fermi_velocity_1e5_m_per_s": 4.51, "resistivity_times_mean_free_path_1e-16_ohm_m2": 16.8, "lowest_plasma_frequency_eV": 2.64, "highest_plasma_frequency_eV": 4.23, "resistivity_times_mean_free_path_along_best_axis_1e-16_ohm_m2": 13.8, "resistivity_times_mean_free_path_along_worst_axis_1e-16_ohm_m2": 30.2, "spin_polarisation_of_current_percent": -9}, "structure": {"cell": {"a": 2.992, "c": 8.264}, "sites": [["Hf", "1a", 0, 0, 0], ["Ti", "1a", 0, 0, 0.4521], ["Zn", "1b", 0.5, 0.5, 0.233], ["In", "1b", 0.5, 0.5, 0.7166]], "relaxed_in": "r²SCAN", "starting_structure": "a calculated one from the Alexandria database"}, "ground_state": {"method": "r²SCAN", "program": "dft", "energy_above_hull_meV_per_atom": 43, "magnetic_order": "ferromagnetic", "kind_of_order_is_decided_in_this_method": false}, "notes_on_the_results": {"notes": ["The plasma frequency is 4.23 eV in the ab plane and 2.64 along c, with a root mean square of 3.77.", "The resistivity times λ is 13.8 × 10⁻¹⁶ Ω m² in the ab plane and 30.2 along c, with a harmonic mean of 16.8.", "The mean plasma frequency is 2.54 eV for the majority spin and 2.79 eV for the minority spin, which add in squares. In these sums the two spins have 0.19 and 0.31 states per eV and atom, with root-mean-square velocities of 4.93 and 4.23 × 10⁵ m/s. With one relaxation time, the current's spin polarisation is 9%, in favour of the minority spin.", "The remaining notes are on the crystal's structure and ground state.", "The magnetic order is undecided, since the lowest states are too close to rank with confidence."]}, "run_times": {"this_property": ["r²SCAN single point with band energies, 5 runs (4 atoms, 3,072 k-points, spin-polarised): from 16 s (bands at 266 k-points) to 27 s (bands at 320 k-points) on 16 vCPUs (AMD EPYC), summing to 1.8 min.", "BoltzTraP2, band interpolation and Boltzmann transport, 3 runs (4 atoms): from 9 s (7 bands, 105 irreducible k-points) to 13 s (8 bands, 654 irreducible k-points) on 4 vCPUs (AMD EPYC), summing to 33 s.", "Together these used 30 vCPU-minutes."]}}